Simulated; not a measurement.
{"formula": "Ge5Te6", "space_group": "R-3m", "property": "electron–phonon coupling and superconductivity", "method": {"name": "Harmonic phonons and their coupling to the electrons by linear response in r²SCAN, without spin–orbit coupling, and then the isotropic Eliashberg equations, with an assumed μ* of 0.13, the conventional value (arXiv:cond-mat/9604124), which we take at the phonons' root mean square energy", "program": "dft", "known_error": "In our tests on 39 superconductors it gave 0.3 to 5.5 times the measured transition temperature, and typically 1.3 times, on 20 its λ was typically 1.5 times the value inferred from experiment, and a few metals that hardly superconduct, or don't, got transitions of up to 12 K."}, "notes": ["The mesh of phonons stands for a supercell 16 Å wide. The electrons' smearing of 0.4 eV, with which the phonons were calculated, can hide a weak charge-density wave. For the sums over the Fermi surface, the phonons and their coupling were interpolated onto a much denser mesh.", "Our own script gets the gap at 0 K, which is Δ and not 2Δ, from the isotropic transition by Mitrović's fit, the coherence length from that gap, and the penetration depth from λ and the plasma energy, as means over directions for a crystal without defects."], "caution": "Some of these results are doubtful; see the notes after them.", "values": {"electron_phonon_coupling_lambda": 0.89, "lambda_by_the_element_that_moves": {"Ge": 0.35, "Te": 0.53}, "three_lowest_branches_share_of_lambda_percent": 28, "most_strongly_coupled_share_of_the_zone_that_gives_half_of_lambda_percent": 37, "superconducting_temperature_K": 3.8, "superconducting_temperature_at_other_mu_star_K": {"0.10": 4.8, "0.16": 3.0}, "superconducting_temperature_anisotropic_K": 4.1, "superconducting_temperature_by_mcmillans_formula_K": 4.0, "superconducting_temperature_by_allen_and_dynes_formula_K": 4.2, "superconducting_gap_meV": 0.62, "gap_spread_percent": 38, "london_penetration_depth_nm": 88, "coherence_length_nm": 73, "sommerfeld_coefficient_with_phonon_enhancement_mJ_per_K2_per_mol_of_formula_units": 30, "states_of_both_spins_at_fermi_level_per_eV_per_atom": 0.62, "plasma_energy_eV": 3.1, "root_mean_square_fermi_speed_1e6_m_per_s": 0.41, "coupling_weighted_logarithmic_mean_phonon_energy_meV": 7.3, "coupling_weighted_root_mean_square_phonon_energy_meV": 9.9, "lambda_times_mean_square_phonon_energy_meV2": 86, "phonon_energy_below_which_half_of_lambda_lies_meV": 8.2, "highest_phonon_energy_meV": 25}, "structure": {"cell": {"a": 4.071, "c": 62.093}, "sites": [["Ge", "3a", 0, 0, 0], ["Ge", "6c", 0, 0, 0.2754], ["Ge", "6c", 0, 0, 0.451], ["Te", "6c", 0, 0, 0.0833], ["Te", "6c", 0, 0, 0.1918], ["Te", "6c", 0, 0, 0.3609]], "relaxed_in": "r²SCAN+rVV10", "starting_structure": "a calculated one, made by putting other elements into a structure from the Materials Project or the Crystallography Open Database and relaxing it with the learned potential PET-OMat"}, "ground_state": {"method": "r²SCAN+rVV10", "program": "dft", "energy_above_hull_meV_per_atom": 24, "magnetic_order": "none"}, "notes_on_the_results": {"notes": ["The values aren't for the structure given, but for the one to which it relaxes again in r²SCAN without dispersion forces, where its volume is 2.9% larger.", "The density of states is averaged over much less than 0.1 eV, and a mean over that range differs from it.", "The anisotropic transition temperature is from equations that let the gap vary over the Fermi surface, and follow the density of states away from the Fermi level. At a quarter of that temperature, the middle 90% of the states at the Fermi level have gaps of 0.53 to 0.78 meV, a spread of 38% of their mean.", "With an eighth of the points on the mesh for the Fermi surface, λ comes out 3% higher, and the transition 0.5 K higher. The full mesh's density of states is within 3% of the converged one. The phonons' own mesh wasn't refined. At q = (0, 0, 1.5) and q = (0.5, 0, 0.5) in the reciprocal axes of the cell that is given, where a distortion would double the primitive cell, the phonons are merely interpolated, so an instability there could be missed."]}, "run_times": {"this_property": ["r²SCAN single point (11 atoms, 49 k-points): 10 s on 4 vCPUs (Intel Xeon).", "r²SCAN relaxation, 2 runs (11 atoms): 19 s (169 k-points, 12 steps) and 28 s (361 k-points, 6 steps) on 16 vCPUs (Intel Xeon).", "r²SCAN DFPT electron–phonon coupling with its ground state, Boltzmann resistivity and Eliashberg equations (11 atoms, 128 k-points, 16-point q-mesh, 3,456-point fine k- and q-mesh): 28 min on 60 vCPUs (Intel Xeon).", "Together these used 28 vCPU-hours."]}}